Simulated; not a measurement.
{"step": "Si–Si + H₂ → Si–H + H–Si", "site": "a vacancy of O", "place": "5.0 Å into the amorphous SiO₂ from interface 1, orthorhombic HfO₂(100) under amorphous SiO₂", "stack": "orthorhombic HfO₂(100) on amorphous SiO₂", "series": ["the reactions of one O vacancy (at O149, a vacancy of O) in a stack of orthorhombic HfO₂(100) on amorphous SiO₂, by the reagent", "the step Si–Si + H₂ → Si–H + H–Si, at the O vacancy of amorphous SiO₂ in a stack of orthorhombic HfO₂(100) on amorphous SiO₂, by its depth at interface 1, orthorhombic HfO₂(100) under amorphous SiO₂", "Si–Si + H₂ → Si–H + H–Si, at the vacancy that O149 leaves in a stack of orthorhombic HfO₂(100) on amorphous SiO₂, and in stacks of the same bonding, by the share of Zr among Hf and Zr"], "model": "The clean cell has 261 atoms and is 11.3 × 11.3 Å in the plane. It repeats 13 Å of orthorhombic HfO₂ and 13 Å of amorphous SiO₂, with no vacuum. The periodic stack has 13 Å of orthorhombic HfO₂(100), at its own lattice, and 13 Å of amorphous SiO₂, with two abrupt interfaces and no hydrogen. The crystal's longest axis is normal to the interfaces, so it is polarised along them, and not across them. The glass was melted and quenched between the crystal's faces, with springs to keep the crystal whole, on the learned potential NEP89, and then annealed on the learned potential PET-MAD, while a restraint kept the layers from polarising along the normal. This one was chosen from 8 that r²SCAN relaxed, by their energies, gaps, built-in fields and odd coordinations. r²SCAN aged it by keeping whichever of 210 local disturbances lowered it, and relaxed its atoms and its period. It is one model of many possible local structures.", "method": "Plane-wave PAW DFT in our DFT code, with waves that fade out about a cutoff of 510 eV and end at 561, the one k-point (¼, ¼, ¼) and 0.01 eV of Gaussian smearing. A model of springs sketched routes for this step, with its possible partners and the sides from which they meet. A learned potential followed those, and proposed 2 routes. The meta-GGA r²SCAN took a single point at each one's top, and relaxed the ends of the lowest 1, with all atoms free in a fixed lattice. It ran a climbing-image nudged elastic band of five inner images on 1 of them. The screened hybrid HSE06 then relaxed that route's ends and band again. The values in the double range-separated hybrid HISS are single points on HSE06's structures. The values in r²SCAN+rVV10 and the GGA RPBE are single points on r²SCAN's structures. The periodic images of each stage's fitted dipole are removed by this study's own model of layered dielectrics. Every functional's start, top and end were solved with a search for lower electronic states. This is one step at one site of one model, and another mechanism can be lower. The energies have no vibrations, tunnelling or temperature.", "known_errors": "Against 10 measured activation energies of H₂'s reaction with dangling bonds and of the H's loss, with zero-point terms, HSE06 was 0.35 eV off on average (16% of their size). That missed our marks, but beat predicting no change between like cases. The others' mean misses were: HISS 0.36 eV (17%), r²SCAN 0.39 eV (18%). At the Si and Ge of a channel, its barriers counted from H₂ in the gas were on average 0.33 eV too low (21%), and its energies to free an H atom 0.48 eV too high (18%). Some of the measured barriers count from H₂ dissolved in the oxide, which could move that first error by 0.1 eV (6%) either way. Those are all in Si, SiGe, SiC or SiO₂, and no other material's, passivant's or step's energy was checked. In 162 cases drawn at random, a wider search from another seed found a top over 0.1 eV lower in r²SCAN for 11, by up to 1.05 eV (65% of its barrier). In 124 cases, VASP's r²SCAN barrier on the same structures differed by 0.01 eV on average (0.9%). A site alone was relaxed once from the clean stack's structure, with no search for lower forms. ", "notes": ["In HSE06 and r²SCAN an atom over 5 Å away moves by over 0.4 Å between the ends, so the energies may include a change in the stack itself."], "conventions": "The reaction energy is the end's less the start's. Each is this route's own local minimum, with the reactants or the products side by side, and their lowest form can lie well under it. Atoms keep their numbers in the clean stack, but for added ones and the site's own H, which follow those, and z runs across the layers. Each near atom is given in one periodic image, so a bond may cross the cell's edge. An IAO charge is an atom's charge in our DFT code's intrinsic atomic orbitals.", "bonds_in_HSE06": {"broken": ["Si182–Si185", "H262–H263"], "formed": ["Si182–H262", "Si185–H263"]}, "barrier_eV": {"HSE06": 2.11, "HISS": 2.24, "r²SCAN": 2.01, "r²SCAN+rVV10": 2.0, "RPBE": 2.14}, "reverse_barrier_eV": {"HSE06": 2.81, "HISS": 3.02, "r²SCAN": 2.83, "r²SCAN+rVV10": 2.84, "RPBE": 2.77}, "reaction_energy_eV": {"HSE06": -0.7, "HISS": -0.78, "r²SCAN": -0.82, "r²SCAN+rVV10": -0.84, "RPBE": -0.63}, "eV over the neutral site alone and H₂ in the gas": {"start": {"HSE06": 0.04, "HISS": 0.03, "r²SCAN": 0.0, "r²SCAN+rVV10": -0.09, "RPBE": 0.18}, "top": {"HSE06": 2.15, "HISS": 2.27, "r²SCAN": 2.01, "r²SCAN+rVV10": 1.91, "RPBE": 2.31}, "end": {"HSE06": -0.66, "HISS": -0.75, "r²SCAN": -0.82, "r²SCAN+rVV10": -0.93, "RPBE": -0.45}}, "agreement_of_the_functionals": {"spread_of_the_barrier": "0.24 eV, or 11% of HSE06's barrier", "all_give_the_reaction_energy_one_sign": true}, "paths": {"HSE06": {"distance_along_it_angstrom": [0.0, 1.52, 3.32, 4.79, 5.92, 7.03, 8.29], "uncorrected_energy_eV": [0.0, 0.07, 0.37, 2.11, -0.02, -0.54, -0.7], "lengths_angstrom": {"Si182–Si185": [2.38, 2.38, 2.39, 2.7, 3.28, 3.56, 3.67], "Si182–H262": [4.46, 3.33, 2.58, 1.7, 1.47, 1.46, 1.46], "Si185–H263": [3.96, 3.26, 2.7, 1.94, 1.44, 1.44, 1.45], "H262–H263": [0.74, 0.74, 0.74, 1.07, 1.76, 1.78, 1.85]}}, "r²SCAN": {"distance_along_it_angstrom": [0.0, 0.94, 1.82, 3.24, 4.69, 6.15, 8.0], "uncorrected_energy_eV": [0.0, 0.05, 0.1, 0.36, 2.01, -0.4, -0.82], "lengths_angstrom": {"Si182–Si185": [2.39, 2.39, 2.4, 2.41, 2.71, 3.43, 3.69], "Si182–H262": [4.09, 3.78, 3.22, 2.7, 1.71, 1.47, 1.46], "Si185–H263": [3.81, 3.39, 2.94, 2.66, 1.97, 1.44, 1.45], "H262–H263": [0.74, 0.74, 0.74, 0.74, 1.07, 1.77, 1.89]}}}, "hydrogen's_vibrations_in_r²SCAN": {"moving_atoms_with_all_others_held": ["H262", "H263"], "harmonic_modes_per_cm": {"start": [125, 137, 185, 271, 326, 4424], "top": ["1238i", 724, 1045, 1145, 1640, 1988], "end": [795, 865, 872, 970, 2301, 2378], "H₂ in the gas": [4437]}, "zero_point_energy_to_add_eV": {"barrier": {"H": 0.067, "D": 0.047}, "top_over_H₂_in_the_gas": {"H": 0.13, "D": 0.09}, "reverse_barrier": {"H": -0.102, "D": -0.072}, "reaction_energy": {"H": 0.168, "D": 0.119}}}, "rates": {"about": "Estimates as (kT/h) exp(−barrier/kT), with any zero-point term above, and with no entropy or tunnelling. They are for atoms that already lie as at that end, so the supply of a reactant isn't in them. A barrier under 0.15 eV has none, nor has a path with no top between its ends, or an end that is held or that lies over a dip. The isotope ratio is from the harmonic partition functions of the modes above. An error of 0.1 eV is a factor of 18 at 125 °C, and of 6 at 400 °C.", "forward at 125 °C": {"log10_per_second": {"HSE06": -14.6, "HISS": -16.3, "r²SCAN": -13.4, "r²SCAN+rVV10": -13.2, "RPBE": -15.0}, "spread_in_decades": 3.1, "rate_over_that_with_D_for_every_moving_H": 1.6}, "forward at 400 °C": {"log10_per_second": {"HSE06": -3.2, "HISS": -4.1, "r²SCAN": -2.4, "r²SCAN+rVV10": -2.3, "RPBE": -3.4}, "spread_in_decades": 1.8, "rate_over_that_with_D_for_every_moving_H": 1.8}, "reverse at 125 °C": {"log10_per_second": {"HSE06": -21.4, "HISS": -24.0, "r²SCAN": -21.6, "r²SCAN+rVV10": -21.7, "RPBE": -20.9}, "spread_in_decades": 3.1, "rate_over_that_with_D_for_every_moving_H": 2.6}, "reverse at 400 °C": {"log10_per_second": {"HSE06": -7.1, "HISS": -8.7, "r²SCAN": -7.3, "r²SCAN+rVV10": -7.4, "RPBE": -6.8}, "spread_in_decades": 1.9, "rate_over_that_with_D_for_every_moving_H": 1.9}}, "electrons_in_HSE06": {"gap of orthorhombic HfO₂, eV": 6.03, "start": {"iao_charges": {"H262": 0.0, "H263": 0.0, "Si182": 1.38, "Si185": 1.39}, "localised orbitals over the valence edge of orthorhombic HfO₂": [{"eV": 0.69, "spin": "both", "filling": 1.0, "largest_shares": {"Si182": 0.25, "Si185": 0.24, "O209": 0.11, "O210": 0.09}}]}, "top": {"iao_charges": {"H262": -0.18, "H263": 0.05, "Si182": 1.5, "Si185": 1.39}, "localised orbitals over the valence edge of orthorhombic HfO₂": [{"eV": 2.15, "spin": "both", "filling": 1.0, "largest_shares": {"H262": 0.29, "Si185": 0.17, "H263": 0.16, "Si182": 0.07}}]}, "end": {"iao_charges": {"H262": -0.19, "H263": -0.19, "Si182": 1.57, "Si185": 1.58}, "localised orbitals over the valence edge of orthorhombic HfO₂": [{"eV": 0.08, "spin": "both", "filling": 1.0, "largest_shares": {"H263": 0.24, "H262": 0.2, "O209": 0.08, "O148": 0.07}}]}}, "ends_in_HSE06": {"start": [{"atom": "H262", "bonds_angstrom": {"H263": 0.743}}, {"atom": "H263", "bonds_angstrom": {"H262": 0.743}}, {"atom": "Si182", "bonds_angstrom": {"O211": 1.602, "O148": 1.611, "O210": 1.629, "Si185": 2.379}, "bond_angles_degrees": [92.7, 104.7, 107.2, 107.6, 115.0, 126.3]}, {"atom": "Si185", "bonds_angstrom": {"O224": 1.609, "O209": 1.637, "O194": 1.647, "Si182": 2.379}, "bond_angles_degrees": [92.7, 105.2, 109.6, 110.3, 111.6, 124.4]}], "end": [{"atom": "H262", "bonds_angstrom": {"Si182": 1.46}}, {"atom": "H263", "bonds_angstrom": {"Si185": 1.451}}, {"atom": "Si182", "bonds_angstrom": {"H262": 1.46, "O210": 1.604, "O211": 1.606, "O148": 1.625}, "bond_angles_degrees": [104.2, 104.7, 110.1, 110.6, 113.0, 114.5]}, {"atom": "Si185", "bonds_angstrom": {"H263": 1.451, "O224": 1.605, "O209": 1.623, "O194": 1.634}, "bond_angles_degrees": [105.4, 108.4, 108.7, 110.3, 110.4, 113.6]}]}, "near_atoms_in_HSE06_angstrom": {"start": {"H263": [0.48, 0.04, 2.83], "H262": [0.74, -0.6, 3.09], "Si182": [-0.51, -0.92, -1.18], "Si185": [1.41, 0.47, -1.0], "O226": [-0.76, 2.27, -0.88], "O224": [2.08, 0.93, 0.4], "O211": [-1.86, -0.16, -1.59], "O148": [-0.91, -2.12, -0.19], "O210": [0.06, -1.65, -2.52], "O209": [2.38, -0.63, -1.73], "O217": [-2.0, 1.83, 1.42], "O194": [1.34, 1.75, -2.04], "Si155": [-2.08, 2.57, -0.01], "Si181": [-0.06, 2.5, -2.32], "O221": [-1.39, -2.43, 2.29], "Si173": [-0.91, -3.2, 0.99], "Si162": [1.62, -1.48, -2.88], "Si172": [-3.34, 0.33, -1.25], "Si156": [2.76, 2.04, 1.32], "O206": [-3.85, -0.51, 0.04], "O140": [-2.43, -0.09, 3.12], "O228": [0.56, -3.76, 1.26], "O146": [1.91, 2.21, 2.69], "Si184": [-2.24, -1.66, 3.38], "O254": [1.63, -0.54, -4.19], "O234": [2.8, -2.85, 2.08], "O258": [-1.37, -1.78, 4.74], "O245": [3.21, -1.13, 4.09]}, "top, those over 0.1 Å from the start": {"H263": [0.0, 0.0, 0.0], "H262": [-0.91, -0.29, 0.48], "Si182": [-0.65, -1.0, -1.04], "Si185": [1.56, 0.56, -1.02], "O224": [2.31, 1.0, 0.34], "O211": [-1.9, -0.23, -1.69], "O148": [-0.98, -2.44, -0.36], "O210": [0.1, -1.54, -2.39], "O209": [2.46, -0.57, -1.77], "O194": [1.4, 1.83, -2.06], "O221": [-1.41, -2.36, 2.2], "Si156": [2.9, 2.1, 1.33], "O140": [-2.27, -0.03, 3.18], "O228": [0.59, -3.67, 1.34]}, "end, those over 0.1 Å from the start": {"H263": [0.88, 0.61, -0.11], "H262": [-0.54, -0.55, 0.21], "Si182": [-0.99, -1.24, -1.0], "Si185": [1.98, 0.92, -1.0], "O226": [-0.75, 2.21, -1.01], "O224": [3.15, 1.47, -0.05], "O211": [-2.05, -0.35, -1.8], "O148": [-1.62, -2.64, -0.45], "O210": [0.17, -1.54, -2.07], "O209": [2.5, -0.42, -1.74], "O217": [-1.96, 1.79, 1.27], "O194": [1.5, 1.99, -2.14], "Si155": [-2.08, 2.49, -0.17], "Si181": [0.01, 2.56, -2.39], "O221": [-1.58, -2.46, 2.19], "Si173": [-1.06, -3.3, 0.93], "Si162": [1.62, -1.36, -2.72], "Si172": [-3.47, 0.29, -1.38], "Si156": [3.34, 2.4, 1.23], "O206": [-3.97, -0.47, -0.05], "O140": [-1.98, 0.04, 3.16], "O228": [0.53, -3.18, 0.97], "O146": [2.22, 2.36, 2.42], "Si184": [-2.17, -1.55, 3.35], "O254": [1.48, -0.56, -4.12], "O234": [2.78, -2.64, 2.1], "O245": [3.22, -1.06, 4.16]}}, "run_times": ["r²SCAN relaxation in our DFT code (261 atoms): 95 s on 16 vCPUs (AMD EPYC).", "r²SCAN single point with a search for lower states in our DFT code, 5 runs (260 to 262 atoms): 261 to 1,214 s each on 16 vCPUs (AMD EPYC, Intel Xeon, Intel Xeon Platinum 8259CL).", "sketches of the reaction's routes from a model of springs: 4 s on 2 vCPUs (AMD EPYC).", "searches for saddles and their ends with a learned potential, and not DFT (262 atoms): 22 s on one shared H100.", "r²SCAN single point in our DFT code, 2 runs (262 atoms): 88 to 137 s each on 16 vCPUs (AMD EPYC, Intel Xeon).", "r²SCAN relaxation of a reaction's end in our DFT code, 3 runs (260 to 262 atoms): 271 to 645 s each on 16 vCPUs (AMD EPYC, Intel Xeon, Intel Xeon 6975P-C).", "r²SCAN elastic band in our DFT code (262 atoms): 1,013 s on 32 vCPUs (AMD EPYC).", "HSE06 relaxation in our DFT code (261 atoms): 481 s on 32 vCPUs (AMD EPYC).", "HSE06 single point with a search for lower states in our DFT code (261 atoms): 63 s on one H200.", "HSE06 relaxation of a reaction's end in our DFT code, 2 runs (262 atoms): 637 to 752 s each on 32 vCPUs (AMD EPYC, Intel Xeon).", "HSE06 elastic band in our DFT code (262 atoms): 13,883 s on 32 vCPUs (Intel Xeon).", "HSE06 single point with a search for lower states in our DFT code, 4 runs (260 to 262 atoms): 59 to 61 s each on one H100.", "HSE06 relaxation of a reaction's end in our DFT code (260 atoms): 27 s on one H100.", "HISS single point with a search for lower states in our DFT code, 4 runs (260 to 262 atoms): 76 to 79 s each on one H100.", "HISS single point with a search for lower states in our DFT code (261 atoms): 75 s on one H200.", "RPBE single point with a search for lower states in our DFT code, 4 runs (260 to 262 atoms): 146 to 271 s each on 16 vCPUs (AMD EPYC, Intel Xeon).", "RPBE single point with a search for lower states in our DFT code (261 atoms): 12 s on one H100.", "r²SCAN+rVV10 single point with a search for lower states in our DFT code, 4 runs (260 to 262 atoms): 198 to 285 s each on 16 vCPUs (AMD EPYC).", "r²SCAN+rVV10 single point with a search for lower states in our DFT code (261 atoms): 14 s on one H100.", "r²SCAN displacements of hydrogen in our DFT code, 3 runs (262 atoms): 519 to 629 s each on 16 vCPUs (AMD EPYC, Intel Xeon)."]}